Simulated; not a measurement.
{"formula": "YMnNiGe2", "space_group": "I-4m2", "property": "relaxed structure and formation energy", "method": {"name": "r²SCAN", "program": "dft", "known_error": "On magnetic metals in our tests, it missed measured formation enthalpies by 0.08 eV per atom and volumes by 2% on average. Its competing phases and elements may have used any of our builds. Put on one zero, their energies agreed within 0.13 meV per atom in nine of ten, but about one magnetic run in fifty ended in another state."}, "notes": ["A learned potential took the relaxation's first steps, and DFT finished it. No distortion of lower symmetry was looked for, except any that an order of spins or orbitals brings, so the crystal may be unstable against one.", "The hull is built from a list of measured and predicted phases of these elements, in the same method. Most of those were relaxed by a learned potential and then loosely by DFT, which in a few left the potential's cell as it was.", "In our tests the cohesive energies of 22 transition metals missed by 0.4 eV per atom on average, and a compound carries its elements' errors in proportion.", "The states at the Fermi level are averaged over about 0.1 eV.", "Our list of phases has no other structure of this formula, so none was compared.", "r²SCAN can give a metal moments that are too large, or that the real one lacks, and can choose the wrong order."], "values": {"formation_energy_eV_per_atom": -0.65, "energy_above_hull_meV_per_atom": 3, "cohesive_energy_eV_per_atom": 4.6, "band_gap_eV": 0.0, "states_at_fermi_level_per_eV_per_atom": 0.33, "unenhanced_sommerfeld_coefficient_mJ_per_K2_per_mol_of_atoms": 0.78, "density_g_per_cm3": 6.83, "volume_Å3_per_atom": 16.92, "magnetic_order": "ferromagnetic", "kind_of_order_is_decided_in_this_method": true, "net_moment_μB_per_formula_unit": 4.09, "dimensions_of_bonding": 3, "is_polar": false, "nearest_neighbours_Å": {"Mn–Ge": 2.43, "Ni–Ge": 2.43, "Y–Ge": 3.11}, "neighbours": {"Y": "8 Ge at 3.11 Å, 4 Mn at 3.30 Å and 4 Ni at 3.30 Å", "Mn": "4 Ge at 2.43 Å, 4 Ni at 2.85 Å and 4 Y at 3.30 Å", "Ni": "4 Ge at 2.43 Å, 4 Mn at 2.85 Å and 4 Y at 3.30 Å", "Ge": "2 Mn at 2.43 Å, 2 Ni at 2.43 Å, 1 Ge at 2.48 Å and 4 Y at 3.11 Å"}, "lowest_mixture_of_other_formulas": [{"formula": "YMn2Ge2", "space_group": "I4/mmm", "share_of_atoms": 0.5, "formation_energy_eV_per_atom": -0.588, "structure_is_from": "the Materials Project"}, {"formula": "YNi2Ge2", "space_group": "I4/mmm", "share_of_atoms": 0.5, "formation_energy_eV_per_atom": -0.717, "structure_is_from": "the Materials Project"}], "energy_above_that_mixture_meV_per_atom": 3}, "structure": {"cell": {"a": 4.026, "c": 10.435}, "sites": [["Y", "2a", 0, 0, 0], ["Mn", "2c", 0, 0.5, 0.25], ["Ni", "2d", 0, 0.5, 0.75], ["Ge", "4e", 0, 0, 0.381]], "relaxed_in": "r²SCAN", "before_relaxation": {"source": "a calculated one from the Alexandria database", "space_group": "I-4m2", "cell": {"a": 4.054, "c": 10.339}, "sites": [["Y", "2a", 0, 0, 0], ["Mn", "2c", 0, 0.5, 0.25], ["Ni", "2d", 0, 0.5, 0.75], ["Ge", "4e", 0, 0, 0.3781]]}}, "notes_on_the_results": {"notes": ["The formation energy is relative to hcp Y (ferromagnetic in r²SCAN, unlike the real metal; the moments lower that metal by about 40 meV per Y atom), antiferromagnetic δ-Mn (lower in r²SCAN than its usual form), ferromagnetic fcc Ni and diamond Ge."]}, "run_times": {"relaxation_and_ground_state": ["The learned potential PET-OMat, first guess at the structure, which DFT may not use (5 atoms): 9 s on 4 vCPUs (Intel Xeon).", "r²SCAN single point, 9 runs (spin-polarised): from 7 s (5 atoms, 128 k-points) to 20 s (5 atoms, 12×12×12 k-mesh) on 4 vCPUs (AMD EPYC), summing to 1.8 min.", "r²SCAN single point, 4 runs (spin-polarised): from 13 s (10 atoms, 288 k-points, light settings) to 64 s (20 atoms, 432 k-points) on 16 vCPUs (AMD EPYC), summing to 2.1 min.", "r²SCAN relaxation (5 atoms, 512 k-points, spin-polarised, 5 steps): 21 s on 4 vCPUs (AMD EPYC).", "r²SCAN relaxation, 2 runs (spin-polarised, 5 steps): 22 s (10 atoms, 240 k-points) and 98 s (20 atoms, 120 k-points) on 16 vCPUs.", "r²SCAN single point with band energies (5 atoms, 12×12×12 k-mesh, bands at 284 k-points, spin-polarised): 13 s on 16 vCPUs (AMD EPYC).", "Together these used 79 vCPU-minutes."]}}